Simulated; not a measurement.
{"formula": "NaCa3(CO3)4", "space_group": "R32", "property": "band gap", "method": {"name": "HSE06, without phonons or spin–orbit coupling", "program": "dft", "known_error": "In our tests HSE06 and r²SCAN disagreed on which magnets are half-metals, as on Co₂MnSi and Co₂FeSi, and we have no test of one spin's gap against measurement."}, "notes": ["HSE06 exaggerates a metal's splitting of the spins, and can make a half-metal of one that really has no such gap, or no moments.", "The calculation keeps the crystal's symmetry, so it could miss a gap that needs orbitals or charges to order, or atoms to pair.", "The remaining notes are on the crystal's structure and ground state.", "Without a U, r²SCAN can turn an insulating oxide or halide with moments into a metal.", "r²SCAN can give a metal moments that are too large, or that the real one lacks, and can choose the wrong order."], "caution": "The crystal's structure or ground state is in some doubt; see the notes after the results.", "values": {"band_gap_eV": 0.0, "gap_of_one_spin_eV": 6.99}, "structure": {"cell": {"a": 10.158, "c": 8.68}, "sites": [["Na", "3a", 0, 0, 0], ["Ca", "9d", 0.5302, 0, 0], ["C", "3b", 0, 0, 0.5], ["C", "9e", 0.4701, 0, 0.5], ["O", "9e", 0.5964, 0, 0.5], ["O", "9e", 0.8736, 0, 0.5], ["O", "18f", 0.0121, 0.2073, 0.8233]], "relaxed_in": "r²SCAN", "starting_structure": "a calculated one from the Alexandria database"}, "ground_state": {"method": "r²SCAN", "program": "dft", "energy_above_hull_meV_per_atom": 54, "band_gap_eV": 0.0, "magnetic_order": "ferromagnetic", "kind_of_order_is_decided_in_this_method": false}, "notes_on_the_results": {"notes": ["It is a half-metal in HSE06: the majority spin has a gap of 6.99 eV, with the Fermi level about 0.5 eV above the gap's lower edge.", "In r²SCAN it is a half-metal too.", "The remaining notes are on the crystal's structure and ground state.", "The magnetic order is undecided, since a rougher run with opposed spins, which are slight within the atomic spheres, ended near or below parallel spins and wasn't followed up.", "The ground state's Fermi level lies less than 0.1 eV below a gap of about 5.6 eV, with 1 hole between them for every 20 atoms. A functional without exact exchange, or a high symmetry, can spread out a carrier that the real crystal traps."]}, "run_times": {"this_property": ["HSE06 single point with band energies (20 atoms, 4×4×4 k-mesh, bands at 3 k-points, spin-polarised): 89 s on 16 vCPUs (Intel Xeon)."]}}